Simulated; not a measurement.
{"formula": "LaB6", "space_group": "Pm-3m", "property": "optical response and colour of a metal", "method": {"name": "r²SCAN", "program": "dft", "known_error": "In our tests on 21 metals, its reflectance near 633 nm missed the measured one by 4 percentage points in the median, but by 19 to 28 in copper, TiN and AuAl₂, and in an earlier test by 38 in VN."}, "notes": ["The spectrum is that of independent particles, without local fields or spin–orbit coupling. The free electrons' damping isn't calculated, but taken as 0.1 eV. The transitions between bands are smeared by 0.1 eV, and their lifetimes, which would smooth peaks and dips, are left out.", "A reflectance is a flat surface's at normal incidence, and the colour is that of its mirror reflection in daylight. They and ε are means over polarisations. The film is free-standing and has that mean ε, and the sunlight is AM1.5G. The sphere is far smaller than the wavelength, and a value for a range is a mean over photon energy. The dip is the lowest clear local minimum from 390 to 750 nm, and its place is only rough.", "r²SCAN misplaces the f levels of La, so the transitions from or to them are unreliable.", "The lowest plasmon is taken as the first energy at which ε₁ rises through zero with an ε₂ under 2, or under 5 if that zero is sharp. The strongest peak of energy loss can lie far higher."], "values": {"unscreened_plasma_energy_of_free_electrons_eV": 5.54, "lowest_plasmon_eV": 1.77, "interband_onset_eV": null, "width_of_clear_window_above_plasmon_eV": 0.22, "reflectance_percent": {"450 nm": 26, "550 nm": 24, "633 nm": 10, "650 nm": 7}, "permittivity_at_633_nm": {"ε1": 3.2, "ε2": 1.3}, "dip_in_reflectance": {"wavelength_nm": 670, "reflectance_percent": 4}, "interband_ε2": {"0.5 eV": 6.3, "0.75 eV": 1.4, "1 eV": 0.55, "1.25 eV": 0.3, "1.5 eV": 0.22, "2 eV": 1.1, "3 eV": 5.3, "5 eV": 9.7}, "colour_CIELAB": {"L*": 54, "a*": -15, "b*": -8, "C*": 17}, "sunlight_absorbed_by_an_opaque_piece_percent": 45, "daylight_through_a_10_nm_film_percent": 66, "absorption_of_a_small_sphere_in_water_um2_per_um3": {"400 to 700 nm": 10, "700 to 1350 nm": 26}, "mean_interband_ε2_from_800_to_2500_nm": 1.1}, "measured": ["Measured: plasma energy 4.3 eV.", "Measured: plasma energy 4.2 eV (single crystal, conduction electrons, free-electron part of permittivity zero, Kramers-Kronig of reflectivity)."], "structure": {"cell": {"a": 4.153}, "sites": [["La", "1a", 0, 0, 0], ["B", "6f", 0.2, 0.5, 0.5]], "relaxed_in": "r²SCAN", "starting_structure": "a measured one from the Crystallography Open Database"}, "ground_state": {"method": "r²SCAN", "program": "dft", "energy_above_hull_meV_per_atom": 0, "magnetic_order": "none"}, "notes_on_the_results": {"notes": ["With the transitions between bands, the lowest plasmon lies at 1.77 eV, where the mean ε₁ rises through zero and ε₂, with the free electrons' part, is 0.92.", "Up to 8 eV, the mean ε₂ of the transitions between bands has local peaks of 9.6 at 3.4 eV, 9.8 at 4.9 eV and 8.9 at 6.7 eV. It is already over 1 at 0.3 eV, the lowest energy that is looked at, so no onset is given. But it falls under 1 higher up. Counting only energies below 5 eV, it stays there longest from 0.83 eV, and that stretch ends at 1.99 eV. It stays under 1 from the plasmon up to 1.99 eV, which is a clear window of 0.22 eV.", "Between 0.5 and 5 eV, a small sphere of it in water absorbs with its most prominent peak at 1.58 eV, where its cross-section for each volume is 169 μm² per μm³ and ε is −3.5 + 1.0i. The sphere's plasmon needs ε₁ near −3.5 and a small ε₂."]}, "run_times": {"this_property": ["r²SCAN single point with independent-particle optics (7 atoms, 864 k-points, 37 empty bands): 3.8 min on 4 vCPUs (Intel Xeon)."]}}